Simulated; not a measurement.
{"formula": "CrVO3", "space_group": "P1", "property": "relaxed structure and formation energy", "method": {"name": "r²SCAN+U (U = 1 eV on Cr and 1 eV on V)", "program": "dft", "known_error": "On oxides and halides with a U in our tests, it missed measured formation enthalpies by 0.03 eV per atom and volumes by 1% on average."}, "notes": ["A learned potential took the relaxation's first steps, and DFT finished it. No distortion of lower symmetry was looked for, except any that an order of spins or orbitals brings, so the crystal may be unstable against one.", "The hull is built from a list of measured and predicted phases of these elements, in the same method. Most of those were relaxed by a learned potential and then loosely by DFT, which in a few left the potential's cell as it was.", "The energies of the metals with a U, and of O₂, F₂ and Cl₂, each have a shift that is fitted to measured formation enthalpies.", "A label such as Cr1 counts that element's sites, in the structure's order.", "The formation energy is relative to Cr's fitted energy, V's fitted energy and O₂'s fitted energy.", "Its gap is called direct or indirect in the zone of the magnetic cell, which is twice as large as the crystal's primitive cell and folds its bands.", "In our tests on oxides, the gap in r²SCAN with a U missed measured ones by 0.5 eV on average, and was about as often too wide as too narrow.", "r²SCAN+U can choose the wrong magnetic order, or give one to a crystal that really has none."], "caution": "Some of these results are doubtful; see the notes after them.", "values": {"formation_energy_eV_per_atom": -2.438, "energy_above_hull_meV_per_atom": 7, "band_gap_eV": 1.08, "gap_is_direct": true, "least_direct_gap_eV": 1.08, "density_g_per_cm3": 5.05, "volume_Å3_per_atom": 9.93, "magnetic_order": "antiferromagnetic", "kind_of_order_is_decided_in_this_method": true, "net_moment_μB_per_formula_unit": 0.0, "dimensions_of_bonding": 3, "is_polar": true, "nearest_neighbours_Å": {"V–O": 1.94, "Cr–O": 1.96}, "neighbours": {"Cr1, Cr2, Cr3 and Cr4": "6 O at 1.96 to 2.04 Å [CrO₆ octahedron, angles 80 to 99°]", "V1, V2, V3 and V4": "6 O at 1.94 to 2.08 Å [VO₆ octahedron, angles 79 to 102°]", "O1": "2 Cr at 1.96 Å and 2 V at 2.06 and 2.08 Å", "O2 and O9": "3 V at 1.97 to 2.08 Å and 1 Cr at 1.98 to 1.99 Å", "O3, O4 and O11": "3 Cr at 1.97 to 2.04 Å and 1 V at 1.97 to 2.06 Å", "O5 and O8": "2 V at 1.96 to 2.08 Å and 2 Cr at 1.97 to 2.03 Å", "O6 and O10": "3 V at 1.94 to 2.07 Å and 1 Cr at 2.03 to 2.04 Å", "O7": "3 Cr (1 at 1.96, 1 at 1.97 and 1 at 2.02 Å) and 1 V at 2.06 Å", "O12": "2 V at 1.97 and 2.01 Å and 2 Cr at 2.02 Å"}, "shortest_distances_of_other_pairs_Å": {"Cr–Cr": 2.71, "Cr–V": 2.72, "V–V": 2.78}, "lowest_mixture_of_other_formulas": [{"formula": "Cr2O3", "space_group": "R-3c", "share_of_atoms": 0.5, "formation_energy_eV_per_atom": -2.375, "structure_is_from": "the Materials Project"}, {"formula": "V2O3", "space_group": "Ibca", "share_of_atoms": 0.5, "formation_energy_eV_per_atom": -2.515, "structure_is_from": "the Materials Project"}], "energy_above_that_mixture_meV_per_atom": 7}, "structure": {"cell": {"a": 4.988, "b": 5.416, "c": 7.406, "alpha": 83.29, "beta": 90.02, "gamma": 89.87}, "sites": [["Cr", "1a", 0, 0, 0], ["Cr", "1a", -0.002, 0.6077, 0.8037], ["Cr", "1a", 0.4995, 0.1074, 0.3019], ["Cr", "1a", 0.4994, 0.4963, 0.9992], ["V", "1a", 0.5001, 0.1006, 0.8044], ["V", "1a", 0.5, 0.5037, 0.5012], ["V", "1a", 1.0054, 1.005, 0.4996], ["V", "1a", 1.0021, 0.6049, 0.297], ["O", "1a", 0.1578, 0.957, 0.2439], ["O", "1a", 0.1498, 0.6494, 0.5541], ["O", "1a", 0.1928, 0.3041, 0.9017], ["O", "1a", 0.3035, 0.8, 0.9026], ["O", "1a", 0.3463, 0.4536, 0.2463], ["O", "1a", 0.3505, 0.1454, 0.5537], ["O", "1a", 0.6534, 0.1506, 0.0562], ["O", "1a", 0.6515, 0.4577, 0.7502], ["O", "1a", 0.6955, 0.8032, 0.4007], ["O", "1a", 0.8043, 0.2998, 0.3994], ["O", "1a", 0.8443, 0.6512, 0.0518], ["O", "1a", 0.85, 0.9554, 0.7522]], "relaxed_in": "r²SCAN+U (U = 1 eV on Cr and 1 eV on V)", "before_relaxation": {"source": "a calculated one from the Materials Project", "space_group": "P1", "cell": {"a": 5.031, "b": 5.402, "c": 7.365, "alpha": 83.9, "beta": 89.91, "gamma": 89.83}, "sites": [["Cr", "1a", 0, 0, 0], ["Cr", "1a", 0.0004, 0.6038, 0.8023], ["Cr", "1a", 0.498, 0.0999, 0.2982], ["Cr", "1a", 0.4997, 0.4975, 0.9979], ["V", "1a", 0.4975, 0.1021, 0.7957], ["V", "1a", 0.4982, 0.4987, 0.5001], ["V", "1a", 0.9954, 0.996, 0.4998], ["V", "1a", 0.9998, 0.5955, 0.2996], ["O", "1a", 0.1523, 0.9503, 0.2485], ["O", "1a", 0.1528, 0.6421, 0.553], ["O", "1a", 0.195, 0.303, 0.9009], ["O", "1a", 0.3029, 0.8005, 0.9014], ["O", "1a", 0.3462, 0.4471, 0.2445], ["O", "1a", 0.3503, 0.142, 0.5508], ["O", "1a", 0.6517, 0.1486, 0.0502], ["O", "1a", 0.6555, 0.4566, 0.7482], ["O", "1a", 0.6876, 0.7953, 0.398], ["O", "1a", 0.8044, 0.2907, 0.3969], ["O", "1a", 0.8456, 0.6495, 0.0508], ["O", "1a", 0.8543, 0.9552, 0.7485]]}}, "notes_on_the_results": {"notes": ["Another structure of this formula, one from the Materials Project in space group C2, lies 1 meV per atom below the crystal, which counts as a tie, and has nearly the same volume.", "Occupations of the d shells' natural orbitals, out of 1 for each spin, with U = 1 eV on Cr and 1 eV on V: Cr1, majority 0.98 × 3, 0.31, 0.30 and minority 0.25, 0.24, 0.11, 0.09 × 2; Cr2, majority 0.98 × 3, 0.32, 0.31 and minority 0.24, 0.23, 0.10, 0.09 × 2; Cr3, majority 0.98 × 2, 0.97, 0.31, 0.30 and minority 0.25, 0.24, 0.11, 0.09 × 2; Cr4, majority 0.98 × 2, 0.97, 0.32 × 2 and minority 0.24 × 2, 0.10, 0.09 × 2. Other sites are left out.", "The electrons with a U may settle in several states, and this is the lowest that a search found in this cell."]}, "run_times": {"relaxation_and_ground_state": ["The learned potential PET-OMat, first guess at the structure, which DFT may not use (20 atoms): 10 s on 4 vCPUs (AMD EPYC).", "r²SCAN+U single point, 67 runs: from 15 s (40 atoms, 16 k-points, spin-polarised, light settings) to 4.3 min (40 atoms, 96 k-points, spin-polarised) on 16 vCPUs, summing to 99 min.", "r²SCAN+U search for the lowest filling of the orbitals, 2 runs (spin-polarised, light settings): 40 s (40 atoms, 8 k-points) and 2.6 min (20 atoms, 18 k-points) on 4 vCPUs.", "r²SCAN+U relaxation, 8 runs (spin-polarised): from 5.2 min (20 atoms, 90 k-points, 8 steps) to 41 min (40 atoms, 48 k-points, 12 steps) on 16 vCPUs, summing to 2.3 h.", "r²SCAN+U single point with band energies, 2 runs (40 atoms, 96 k-points, spin-polarised): 2.9 min (bands at 63 k-points) and 9.1 min (bands at 120 k-points) on 16 vCPUs (AMD EPYC).", "Together these used 66 vCPU-hours."]}}